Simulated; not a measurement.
{"formula": "YFe5B2", "space_group": "Immm", "property": "orbital make-up of the electronic states", "method": {"name": "r²SCAN, with Löwdin's projections of the states", "program": "our DFT code", "known_error": "In our tests on 61 crystals, our DFT code and VASP agreed within 0.05 eV on a centre and 1 point on a share nine times in ten, but another choice of orbitals often changes a share by 10 to 60% of itself, and typically moves a centre by 0.1 eV, or by 0.3 for an early metal's d and 0.7 for a metal's p."}, "notes": ["Our DFT code projects the states on free atoms' orbitals, made orthogonal by Löwdin's method, and our own script averages over energy, so counts and shares are approximate.", "A shell's centre is the mean energy of the middle 80% of its filled states, over all its element's atoms, and its marks are the means around their 10% and 90% points. Its count includes its share of the bonds, so a formally empty shell has one too.", "Energies are from the Fermi level, and states are counted down to −12 eV, or −17 for Y 4d and B 2p. A shell may have gaps between its marks, so its centre is a mean and needn't be a level. Weight in a distant band can pull a mark far out, and the centre too.", "Densities of states are of both spins, and are converged to about 5%, except beside narrow peaks and in dips. Those at the Fermi level are averaged over about 0.1 eV, so beside a steep edge they take in its tail.", "The rest of the states lies in shells that aren't named, such as most elements' outer s, or in no orbital, as between the atoms. Most metals' empty p shells aren't projected on, so their neighbours' counts and shares take in part of that weight.", "The d shell of Y is wide enough to take in part of the neighbours' states, so its weight in the filled states and at the Fermi level can be too high.", "The remaining notes are on the crystal's structure and ground state.", "r²SCAN puts the magnetic metals Cr, Fe and Co too low in energy beside many of their compounds, so one that has been made can seem unstable, most of all where that element is among its competing phases.", "r²SCAN can give a metal moments that are too large, or that the real one lacks, and can choose the wrong order."], "structure": {"cell": {"a": 3.275, "b": 6.608, "c": 8.703}, "sites": [["Y", "2a", 0, 0, 0], ["Fe", "2d", 0.5, 0, 0.5], ["Fe", "8l", 0, 0.1843, 0.3385], ["B", "4j", 0.5, 0, 0.2504]], "relaxed_in": "r²SCAN", "starting_structure": "a calculated one from the Alexandria database"}, "values": {"filled_shells": {"Y 4d": {"electrons_per_atom": 2.3, "centre_eV": -2.5, "lower_mark_eV": -6.7, "upper_mark_eV": -0.5}, "Fe 3d": {"electrons_per_atom": 6.7, "centre_eV": -2.58, "lower_mark_eV": -4.7, "upper_mark_eV": -0.9}, "B 2p": {"electrons_per_atom": 2.8, "centre_eV": -3.66, "lower_mark_eV": -5.7, "upper_mark_eV": -1.1}}, "states_at_the_fermi_level_per_eV_per_atom": 0.37, "mean_states_per_eV_per_atom_in_ranges_from_the_fermi_level": {"−1.5 to 0 eV": 0.82, "−0.3 to 0 eV": 0.5, "0 to 0.3 eV": 0.31, "0 to 1.5 eV": 0.61}, "shares_at_the_fermi_level_percent": {"Fe 3d": 65, "B 2p": 13, "Y 4d": 12, "the rest": 10}, "states_at_the_fermi_level_per_eV_per_atom_of_its_element": {"Y 4d": 0.34, "Fe 3d": 0.39, "B 2p": 0.2}}, "ground_state": {"method": "r²SCAN", "program": "our DFT code", "energy_above_hull_meV_per_atom": 27, "magnetic_order": "ferromagnetic"}, "notes_on_the_results": {"notes": ["Within 1.5 eV of the Fermi level the density of states, per eV and atom and averaged over about 0.1 eV, is highest (1.18) at the lower end of that range. Within 1.5 eV of the Fermi level it is lowest (0.30) at +0.20 eV."]}, "run_times": {"this_property": ["Our DFT code, r²SCAN single point with density of states (8 atoms, 12×12×12 k-mesh, 22×22×22 k-mesh for the density of states, spin-polarised): 1.7 min on 16 vCPUs (AMD EPYC)."]}}